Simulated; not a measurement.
{"formula": "Sc2Te3", "space_group": "Fddd", "property": "barrier to an ion's migration", "of": {"ion": "Te", "charge": -2, "mechanism": "vacancy", "path": "the easiest"}, "method": {"name": "r²SCAN+rVV10 in a supercell, on paths from nudged elastic bands in the learned potential PET-MAD", "program": "The DFT code, with UPET 0.3.1 and ASE 3.30 for the paths", "known_error": "For doubly charged ions in crystals without moments we have compared only four barriers with measurements, which plain r²SCAN missed by 0.1 to 0.3 eV, three of them too low."}, "notes": ["The barrier is the least energy, above the lowest form of one isolated vacancy, at which the hops that were found join into an endless path. The energy to make the vacancy, its binding to other defects, and zero-point motion are left out.", "The potential's own figures come from structures that the learned potential PET-MAD relaxed and DFT didn't. The potential was trained on r²SCAN, and has no notion of charge.", "The limiting hop is that of DFT's path, and needn't be the one that sets the potential's own barrier.", "An element's sites are numbered in the order in which the structure lists them.", "The search follows a limited number of forms and hops, and can miss a lower path.", "Fixed settings of the search for hops, unless a run says otherwise: BFGS relaxes the defect's forms to 0.015 eV/Å or for 150 steps, whichever comes first. Each hop is first relaxed halfway along, in up to 5 of the roomiest ways past the atoms in between. Only hops that may bear on a barrier, and a few more, get a band, by one of those ways. Another way gets one only if its middle lies below that band's top, so a lower way can be missed. A band starts with 5 to 9 images between its ends, and has springs of 1 eV/Å² and the improved tangent. FIRE moves it to 0.3 eV/Å or for 25 steps, and then, with its top image climbing and looser limits for the others, to 0.04 eV/Å or for 80 steps. A band that passes a resting place is split there. A top image that hasn't settled is then moved on its own, by BFGS. A hop is given up if its ends relax to other places, if over 0.12 eV/Å is left on its top image, or if an atom jumps over 2.2 Å between images. In a larger cell BFGS relaxes each form and saddle to 0.01 eV/Å or for 110 steps, with a saddle kept from moving along its band. Any band still running 120 minutes into the search is stopped, and so is any relaxation at 180 minutes.", "Fixed settings of DFT's correction of a hop: it takes up to 10 quasi-Newton steps, which start from the potential's force constants and move no atom over 0.2 Å. They end once the next is predicted to change the energy by under 0.02 eV, or 0.06 after the last that is allowed, and that change is added. A saddle whose first forces reach 0.15 eV/Å (rms) is also tested by a step off it, if any step is left.", "The values leave out spin–orbit coupling.", "The remaining notes are on the crystal's structure and ground state.", "With spin–orbit coupling a gap in r²SCAN+rVV10 is usually too narrow, so it needn't be nearer the real one than the gap without."], "caution": "Some of these results are doubtful; see the notes after them.", "structure": {"origin_choice": 2, "cell": {"a": 8.255, "b": 11.661, "c": 24.681}, "sites": [["Sc", "16g", 0.125, 0.125, 0.0428], ["Sc", "16g", 0.125, 0.125, 0.3746], ["Te", "16e", 0.378, 0.125, 0.125], ["Te", "32h", 0.1247, 0.3749, 0.5419]], "relaxed_in": "r²SCAN+rVV10", "starting_structure": "a measured one from the Crystallography Open Database"}, "values": {"barrier_eV": 1.61, "path_crosses_the_crystal": "in all three directions", "hops_calculated_in_DFT": [{"between": "Te2 and Te2", "length_Å": 4.1, "direction": "along c", "saddle_above_the_lowest_form_eV": 1.43}, {"between": "Te2 and Te1", "length_Å": 4.13, "saddle_above_the_lowest_form_eV": 1.55}, {"between": "Te2 and Te2", "length_Å": 4.13, "saddle_above_the_lowest_form_eV": 1.61}, {"between": "Te2 and Te1", "length_Å": 4.11, "saddle_above_the_lowest_form_eV": 1.61}, {"between": "Te2 and Te1", "length_Å": 4.13, "saddle_above_the_lowest_form_eV": 1.62}, {"between": "Te2 and Te1", "length_Å": 4.12, "direction": "along c", "saddle_above_the_lowest_form_eV": 1.62}, {"between": "Te2 and Te2", "length_Å": 4.12, "direction": "along a", "saddle_above_the_lowest_form_eV": 1.64}, {"between": "Te2 and Te2", "length_Å": 4.13, "saddle_above_the_lowest_form_eV": 1.71}], "energy_above_the_lowest_form_eV": {"Te2": 0.0, "Te1": 0.08}, "neighbours_of_the_moving_ion": {"at_the_limiting_saddle": "2 Sc at 2.74 to 3.04 Å, 1 more Sc at 3.25 Å and 4 Te at 3.42 to 3.98 Å", "nearest_other_atom_there": "Sc at 4.12 Å", "nearest_Sc_there_had_they_not_moved": "2.46 to 3.20 Å", "nearest_Sc_when_it_is_on_its_lattice_site": "4 at 2.90 to 2.94 Å"}, "by_the_learned_potential_alone": {"barrier_without_size_correction_eV": 1.69, "energies_along_the_limiting_hop_without_size_correction_eV": [0.0, 0.36, 0.99, 1.61, 1.8, 1.66, 1.14, 0.37, 0.0], "limiting_hop_bows_by_Å": 0.5}}, "ground_state": {"method": "r²SCAN+rVV10", "program": "dft", "energy_above_hull_meV_per_atom": 0, "magnetic_order": "none"}, "notes_on_the_results": {"notes": ["The supercell has 60 atoms and repeats every 11.7 Å, with the crystal's lattice held. The vacancy is made by removing Te²⁻, against a uniform background charge, so no polaron goes with it. The crystal's gap is too narrow to tell whether the vacancy keeps that charge, or passes some of it to the bands.", "As the potential relaxes it in this supercell, without DFT, the vacancy is lowest at Te2. It is 0.15 eV higher at Te1.", "For the vacancy, DFT's energy is that of a structure which the potential relaxed and DFT didn't, since DFT's forces on it were already small.", "The barrier isn't corrected for the strain between the defect and its periodic copies, which is often worth 0.1 eV. The potential's correction, from a cell of 240 atoms (21.0 Å), wasn't applied, since its energies shift there against each other by up to 0.17 eV, which for an anion's vacancy may come from a change of its charge in the potential, and not from strain. By a sum over point charges, the charge's interaction with its copies makes the barrier too high by about 0.5 eV divided by the static permittivity, which wasn't calculated.", "On the potential's vacancy and saddle, r²SCAN+rVV10 found forces of 0.07 eV/Å (rms). Relaxing the saddle in r²SCAN+rVV10 moved atoms by up to 0.08 Å. That took 1 step for the saddle.", "Of 19 candidate hops, the potential has a finished band for 11. With no correction for the cell's size, it has the limiting hop's top at 1.80 eV. The lowest hops that this calculation left to the potential are one from Te1 to Te1, of 4.18 Å along a, with its top at 1.64 eV; one from Te2 to Te2, of 4.13 Å along a, at 2.15 eV; one from Te2 to Te1, of 4.11 Å, at 2.16 eV. Those with no finished band include one from Te2 to Te2, of 4.13 Å, whose roughly relaxed middle lies at 2.89 eV.", "In the supercell the potential has 1.69 eV for the saddle that limits its own easiest path, and on the same structures, with no atom moved, a second potential, PET-OMat, has 1.51 eV.", "The remaining notes are on the crystal's structure and ground state.", "In r²SCAN+rVV10, a gap as narrow as this crystal's is often half the real one, or less."]}, "run_times": {"this_property": ["The learned potential PET-MAD, relaxations and nudged elastic bands for a vacancy's hops, then single points of the smaller cell in PET-OMat (59 atoms, at least 11 paths, minima and saddles relaxed again with 239 atoms): 6.3 min on 16 vCPUs (AMD EPYC).", "The learned potential PET-MAD, finite-difference Hessian to precondition DFT's steps, 10 runs (59 atoms): 30 to 64 s each on 4 vCPUs, summing to 6.5 min.", "r²SCAN+rVV10 single point, 19 runs (59 atoms, 3 k-points, charged cell): 15 to 27 s each on 16 vCPUs (AMD EPYC), summing to 6.2 min.", "Together these used 3.8 vCPU-hours."]}}